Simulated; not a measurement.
{"formula": "Mg2Pd3Ga", "space_group": "Cmmm", "property": "orbital make-up of the electronic states", "method": {"name": "r²SCAN, with Löwdin's projections of the states", "program": "our DFT code", "known_error": "In our tests on 61 crystals, our DFT code and VASP agreed within 0.05 eV on a centre and 1 point on a share nine times in ten, but another choice of orbitals often changes a share by 10 to 60% of itself, and typically moves a centre by 0.1 eV, or by 0.3 for an early metal's d and 0.7 for a metal's p."}, "notes": ["Our DFT code projects the states on free atoms' orbitals, made orthogonal by Löwdin's method, and our own script averages over energy, so counts and shares are approximate.", "A shell's centre is the mean energy of the middle 80% of its filled states, over all its element's atoms, and its marks are the means around their 10% and 90% points. Its count includes its share of the bonds, so a formally empty shell has one too.", "Energies are from the Fermi level, and states are counted down to −12 eV, or −17 for Ga 4s and Ga 4p. A shell may have gaps between its marks, so its centre is a mean and needn't be a level. Weight in a distant band can pull a mark far out, and the centre too.", "Densities of states are of both spins, and are converged to about 5%, except beside narrow peaks and in dips. Those at the Fermi level are averaged over about 0.1 eV, so beside a steep edge they take in its tail."], "caution": "Some of these results are doubtful; see the notes after them.", "values": {"filled_shells": {"Pd 4d": {"electrons_per_atom": 9.5, "centre_eV": -3.42, "lower_mark_eV": -4.9, "upper_mark_eV": -2.2}, "Ga 4s": {"electrons_per_atom": 1.2, "centre_eV": -7.21, "lower_mark_eV": -9.2, "upper_mark_eV": -2.1}, "Ga 4p": {"electrons_per_atom": 2.5, "centre_eV": -3.63, "lower_mark_eV": -6.5, "upper_mark_eV": -0.5}}, "states_at_the_fermi_level_per_eV_per_atom": 0.38, "mean_states_per_eV_per_atom_in_ranges_from_the_fermi_level": {"−1.5 to 0 eV": 0.28, "−0.3 to 0 eV": 0.41, "0 to 0.3 eV": 0.35, "0 to 1.5 eV": 0.29}, "shares_at_the_fermi_level_percent": {"Pd 4d": 32, "Ga 4p": 22, "Ga 4s": 4, "the rest": 42}, "states_at_the_fermi_level_per_eV_per_atom_of_its_element": {"Pd 4d": 0.24, "Ga 4s": 0.093, "Ga 4p": 0.5}}, "structure": {"cell": {"a": 4.42, "b": 13.273, "c": 6.239}, "sites": [["Mg", "2a", 0, 0, 0], ["Mg", "2d", 0, 0, 0.5], ["Mg", "4i", 0, 0.3339, 0], ["Pd", "4l", 0, 0.5, 0.2564], ["Pd", "8n", 0, 0.1721, 0.2661], ["Ga", "4j", 0, 0.3392, 0.5]], "relaxed_in": "r²SCAN", "starting_structure": "a calculated one from the Alexandria database"}, "ground_state": {"method": "r²SCAN", "program": "our DFT code", "energy_above_hull_meV_per_atom": 6, "magnetic_order": "none"}, "notes_on_the_results": {"notes": ["Within 1.5 eV of the Fermi level the density of states, per eV and atom and averaged over about 0.1 eV, is highest (0.45) at −0.35 eV. Within 1.5 eV of the Fermi level it is lowest (0.15) at −1.00 eV.", "The rest of the states lies in shells that aren't named, such as most elements' outer s, or in no orbital, as between the atoms. At the Fermi level it is so large that the named shells are a poor description. Most metals' empty p shells aren't projected on, so their neighbours' counts and shares take in part of that weight.", "The remaining notes are on the crystal's structure and ground state.", "The crystal lies 6 meV per atom above another structure of this formula, one built by analogy with a form of Mg₂Pd₃Cu, in space group P-3m1."]}, "run_times": {"this_property": ["Our DFT code, r²SCAN single point with density of states (12 atoms, 486 k-points, 2,816-point k-mesh for the density of states): 53 s on 16 vCPUs (AMD EPYC)."]}}